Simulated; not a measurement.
{"formula": "YbMn2As2", "space_group": "P-3m1", "property": "electric field gradients and quadrupole couplings", "method": {"name": "r²SCAN", "program": "dft", "known_error": "In our tests on 74 crystals, none a known magnet or with a U, 83 quadrupole couplings lay typically 10% from the measured ones, but small ones can be far off, and in four salts with nearly degenerate d orbitals Fe's Mössbauer splittings were mostly 1.6 to 3 times too large."}, "notes": ["The gradients are for atoms at rest. Vzz is the tensor's principal value of largest size. A coupling is the size of eQVzz/h, for the isotope's tabulated quadrupole moment Q (Stone, IAEA, INDC(NDS)-0833, 2021).", "Spin–orbit coupling is left out, which can move the gradients at and beside Yb. In our tests it moved some heavy elements' by next to nothing, and Bi's in Bi₂Se₃ by over half.", "The gradients are those of the magnetic state, whose order, uneven filling of the orbitals or slight distortion can give a site a gradient or an asymmetry that the structure's symmetry forbids. Where it makes a site's atoms differ, the largest is given. An NQR line leaves out the hyperfine field of that order, which would split it.", "The remaining notes are on the crystal's structure and ground state.", "r²SCAN binds trivalent Yb too weakly, by about 0.6 eV for each Yb atom beyond its usual error, and divalent YbCl₂ by 0.4, in our tests against measurement.", "r²SCAN can give a metal moments that are too large, or that the real one lacks, and can choose the wrong order.", "r²SCAN's large moments on Mn made several metals' volumes over 5% too large in our tests."], "caution": "Some of these results are doubtful; see the notes after them.", "values": {"sites": {"Yb": {"Vzz_1e21_V_per_m2": null}, "Mn": {"Vzz_1e21_V_per_m2": -1.25, "asymmetry": 0.0, "isotope": "55Mn", "quadrupole_coupling_size_MHz": 9.94, "highest_NQR_line_MHz": 2.98}, "As": {"Vzz_1e21_V_per_m2": -0.33, "asymmetry": 0.0, "Vzz_axis": "along c (towards a neighbouring Mn)", "isotope": "75As", "quadrupole_coupling_size_MHz": 2.5, "highest_NQR_line_MHz": 1.25}}}, "structure": {"cell": {"a": 4.192, "c": 6.803}, "sites": [["Yb", "1a", 0, 0, 0], ["Mn", "2d", "1/3", "2/3", 0.3773], ["As", "2d", "1/3", "2/3", 0.748]], "relaxed_in": "r²SCAN", "starting_structure": "a measured one from the Crystallography Open Database"}, "ground_state": {"method": "r²SCAN", "program": "dft", "energy_above_hull_meV_per_atom": 0, "magnetic_order": "antiferromagnetic"}, "notes_on_the_results": {"notes": ["In 10²¹ V/m², Vzz comes out as +0.62 (asymmetry 0.00) at Yb. That isn't given as a value, since the f shell may be partly filled, and this calculation can't be relied on for which of its orbitals are filled.", "By Löwdin's projections, As's p orbital along the axis of Vzz holds 1.42 electrons, and the two across it 1.43 each on average. These counts move charge from anions to cations, so they compare only between sites with like neighbours, and to about 0.03 electron. In our tests an imbalance of under 0.2 electron followed the gradient poorly.", "At Mn, a coarser mesh of k-points may change the gradient by up to a quarter, or by 0.04 × 10²¹ V/m² where it is small.", "The remaining notes are on the crystal's structure and ground state.", "r²SCAN puts ytterbium's filled 4f states too high, which often closes a gap. In that functional the crystal's electrons nearly fill whole bands, so the real one may well be a semiconductor.", "Spin–orbit coupling takes the ground state's density of states at the Fermi level from 0.16 to 0.91 per eV per atom. So large a change may come from a sharp peak, and is then unreliable."]}, "run_times": {"this_property": ["r²SCAN single point with electric field gradients, 2 runs (5 atoms, spin-polarised): 62 s (2,250 k-points) and 1.7 min (4,500 k-points) on 16 vCPUs (AMD EPYC).", "r²SCAN single point (5 atoms, 972 k-points, spin-polarised): 2.1 min on 4 vCPUs (AMD EPYC).", "Together these used 52 vCPU-minutes."]}}